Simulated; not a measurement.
{"formula": "Y2Mo3O12", "space_group": "P-42_1m", "property": "point defect", "of": {"defect": "Nb on Mo's site", "site": ["Mo", "4e", 0.2069, 0.7069, 0.6444]}, "method": {"name": "DD-RSH-CAM supercell at one k-point, with the atoms held where r²SCAN left them after a search in PBEsol, and corrected for its size", "program": "VASP 6.6.1, with our DFT code for the band gap and the permittivities, and pydefect 0.10.1 for the correction", "known_error": "Four deep acceptors' levels were 0.4 to 1.2 eV deeper than measured."}, "notes": ["VASP then ran DD-RSH-CAM on six of the defect's structures and on the perfect cell, with the atoms held. Those are the states that were stable in r²SCAN or might become so, with any other spin that lay lowest in PBEsol but that neither of the two could hold, and the hybrid hasn't tested any other charge. The valence-band top is the perfect cell's highest level, moved by r²SCAN's step from its k-point to the true top, and the gap of 7.0 eV is DD-RSH-CAM's by our DFT code. DD-RSH-CAM's share of exact exchange falls from 100% at short range to 31% at long range, which is the inverse of the crystal's electronic permittivity, and is half way between at 0.4 Å. Where a band edge is made of d levels whose shell isn't full, DD-RSH-CAM's gap can be far too wide: by 1 to 3 eV in the monoxides from MnO to NiO (Liu et al., 2020, J. Phys.: Condens. Matter 32, 015502). In our tests it is 0.7 eV too wide in TiO₂, whose shell is empty, and in LiCoO₂, whose cobalt has no moment, it is 6.5 eV where HSE06 gives 4.2.", "Where Nb has a partly filled d or f shell, its levels are less sure, since its structures and spins come from semilocal functionals, and a hybrid too can misplace such a shell.", "Only the nearest neighbours are listed, so longer bonds may be left out.", "The remaining notes are on the crystal's structure and ground state.", "A real form can lie above another if it is made at high pressure or temperature. DFT can also misrank two forms, as r²SCAN puts rutile above anatase, and hcp Co above bcc.", "In a wide-gap oxide of Ti, V, Nb, Ta, Mo or W, the gap in r²SCAN is typically 0 to 15% below the measured edge of absorption, by our tests."], "caution": "Some of these results are doubtful; see the notes after them.", "structure": {"cell": {"a": 7.366, "c": 10.569}, "sites": [["Y", "4e", 0.1865, 0.6865, 0.2615], ["Mo", "2a", 0, 0, 0], ["Mo", "4e", 0.2069, 0.7069, 0.6444], ["O", "4e", 0.1946, 0.6946, 0.4789], ["O", "4e", 0.3734, 0.8734, 0.6904], ["O", "8f", 0.0045, 0.225, 0.704], ["O", "8f", 0.0407, 0.8095, 0.0967]], "relaxed_in": "r²SCAN", "starting_structure": "a calculated one from the Materials Project"}, "values": {"host_band_gap_eV": 7.05, "stable_charges": null, "transition_levels": [{"charges": "+2/0", "above_valence_band_eV": null, "below_conduction_band_eV": null}, {"charges": "0/-1", "above_valence_band_eV": 2.82, "below_conduction_band_eV": 4.23}]}, "ground_state": {"method": "r²SCAN", "program": "our DFT code", "energy_above_hull_meV_per_atom": 8, "magnetic_order": "none"}, "notes_on_the_results": {"notes": ["Charges from +3 to −1 were calculated, in a supercell of 68 atoms whose images lie 10.4 Å apart. There, at one mean-value k-point, away from Γ, VASP relaxed 18 defect structures with PBEsol, and then, with r²SCAN, the best at each charge that the defect held. A relaxation stops, often at its first step in the second functional, once it is predicted to gain under 4 meV more in the first or 8 meV in the second, and that gain is counted. One that runs out of steps may have up to 50 meV left. The size correction (after Kumagai and Oba) uses a static permittivity of 8.0 to 8.3 by axis. Of two sites it is on the one that is lowest at a charge of −1, by 0.40 eV in PBEsol. Its other charges were started only there, and on another site its levels may differ.", "The study in r²SCAN has these doubts. The closed shell at a charge of +1 came out unstable beside a stable open one, from whose structure it wasn't started. So a lower form or spin of it may have been missed, and its energy and levels aren't settled. By this method a hole also traps itself in the perfect crystal, by 0.69 eV, so no more than the rest of its depth binds it to the defect. The hybrid ran only on its structures, so a level beside a charge of +1 isn't settled here either.", "As the Fermi level rises through the gap, the defect's charge seems to go from +2 to 0, then −1. (+2/0) isn't settled, and came out 2.72 eV above the valence-band top and 4.33 eV below the conduction-band bottom. It takes more than one electron at once (negative U), and there the charge +1 lies 0.29 eV higher. (0/−1) lies 2.82 eV above the valence-band top and 4.23 eV below the conduction-band bottom.", "Counting from the valence-band top, the study from r²SCAN's energies, in HSE06's gap of 5.0 eV, has (+2/0) unsettled at 1.32 eV; (0/−1) at 1.62 eV. That puts (0/−1) 3.40 eV below HSE06's conduction-band bottom. That study's energy at a charge of 0 isn't plain r²SCAN's, whose self-interaction tends to spread a carrier. The trapped hole's energy is taken from its orbital, as calculated in the same structure without that carrier. Not all of that study's levels are settled.", "At a charge of −1, it has 4 O at 1.84 to 1.91 Å, where Mo had 4 O at 1.75 to 1.80 Å. At a charge of 0, with one unpaired electron and 69% of the atoms' spin on one O, it has 4 O at 1.82 to 1.95 Å, where Mo had 4 O at 1.75 to 1.80 Å. At a charge of +2, with one unpaired electron and 95% of the atoms' spin on two O, it has 6 O at 1.82 to 2.21 Å, where Mo had 4 O at 1.75 to 1.80 Å, and lies 1.4 Å off the site, and one O atom has moved 1.5 Å off its site, and two O have formed a bond of 1.35 Å.", "At a charge of +3, DD-RSH-CAM leaves a force of 2.9 eV/Å, net of any in the perfect cell, on an atom of a localised state that misses being stable by 0.48 eV, so that state might gain up to some tenths of an eV by relaxing. With self-interaction taken out, the study in r²SCAN traps a hole 1.62 eV from the valence-band top, at a charge of 0. Methods can differ by half an eV or more on such a carrier, even on one structure.", "The remaining notes are on the crystal's structure and ground state.", "The crystal lies 8 meV per atom above another structure of this formula, one built by analogy with a form of Sm₂Mo₃O₁₂, in space group C2/c."]}, "run_times": {"this_property": ["Our DFT code, r²SCAN DFPT permittivity and Born charges with their ground state (34 atoms, 3×3×3 k-mesh, further k-points of its own for the field's response): 30 s on 16 vCPUs (Intel Xeon).", "Our DFT code, RPA@r²SCAN dielectric matrix at one q-point with its ground state (34 atoms, 2 k-points, 2,392 empty bands, 100 eV screening cutoff): 4.2 min on 16 vCPUs (Intel Xeon).", "Our DFT code, DD-RSH-CAM single point (34 atoms, 8 k-points): 2.0 min on 16 vCPUs (Intel Xeon).", "Our DFT code, DD-RSH-CAM's screened stand-in single point with band energies (34 atoms, 8 k-points, bands at 1 k-point): 2.9 min on 16 vCPUs (Intel Xeon).", "Our DFT code, r²SCAN single point (34 atoms, 3×3×3 k-mesh): 24 s on 4 vCPUs (Intel Xeon).", "Our DFT code, HSE06 single point with band energies (34 atoms, 8 k-points, bands at 1 k-point): 2.3 min on 16 vCPUs (Intel Xeon).", "Our DFT code, r²SCAN single point with band energies (34 atoms, 32 k-points, bands at 4 k-points): 42 s on 4 vCPUs (Intel Xeon).", "Our DFT code, r²SCAN DFPT Γ-point phonons, permittivity and Born charges with their ground state (34 atoms, 3×3×3 k-mesh, further k-points of its own for the field's response): 1.7 min on 16 vCPUs (AMD EPYC).", "pydefect, finite-size charge corrections, 32 runs: 2 to 4 s each on 4 vCPUs, summing to 72 s.", "Its runs, timed or not, include those on the perfect crystal, and the semilocal search for the defect's structures."]}}